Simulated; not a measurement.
{"formula": "KCo2As2", "space_group": "I4/mmm", "property": "electric field gradients and quadrupole couplings", "method": {"name": "r²SCAN", "program": "dft", "known_error": "In our tests on 74 crystals, 83 quadrupole couplings of various elements lay typically 10% from the measured ones, and within 25% four times in five, though small ones can be far off."}, "notes": ["The gradients are for atoms at rest. Vzz is the tensor's principal value of largest size. A coupling is the size of eQVzz/h, for the isotope's tabulated quadrupole moment Q (Stone, IAEA, INDC(NDS)-0833, 2021)."], "caution": "Some of these results are doubtful; see the notes after them.", "structure": {"cell": {"a": 3.741, "c": 13.666}, "sites": [["K", "2a", 0, 0, 0], ["Co", "4d", 0, 0.5, 0.25], ["As", "4e", 0, 0, 0.3462]], "relaxed_in": "r²SCAN", "starting_structure": "a calculated one from the Materials Project"}, "values": {"sites": {"K": {"Vzz_1e21_V_per_m2": -1.42, "asymmetry": 0.0, "isotope": "39K", "quadrupole_coupling_size_MHz": 2.07, "highest_NQR_line_MHz": 1.03}, "Co": {"Vzz_1e21_V_per_m2": -1.06, "asymmetry": 0.0, "isotope": "59Co", "quadrupole_coupling_size_MHz": 10.8, "highest_NQR_line_MHz": 2.31}, "As": {"Vzz_1e21_V_per_m2": -4.17, "asymmetry": 0.0, "Vzz_axis": "along c", "isotope": "75As", "quadrupole_coupling_size_MHz": 31.3, "highest_NQR_line_MHz": 15.7}}}, "ground_state": {"method": "r²SCAN", "program": "dft", "energy_above_hull_meV_per_atom": 0, "magnetic_order": "none"}, "notes_on_the_results": {"notes": ["By Löwdin's projections, As's p orbital along the axis of Vzz holds 1.36 electrons, and the two across it 1.27 each on average. These counts move charge from anions to cations, so they compare only between sites with like neighbours, and to about 0.03 electron. In our tests an imbalance of under 0.2 electron followed the gradient poorly.", "At K and Co, a coarser mesh of k-points may change the gradient by up to a quarter, or by 0.04 × 10²¹ V/m² where it is small."]}, "run_times": {"this_property": ["r²SCAN single point with electric field gradients, 2 runs (5 atoms): 13 s (1,944 k-points) and 35 s (4,096 k-points) on 4 vCPUs (AMD EPYC).", "r²SCAN single point (5 atoms, 1,125 k-points): 9 s on 4 vCPUs (AMD EPYC).", "Together these used 3.8 vCPU-minutes."]}}